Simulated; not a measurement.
{"formula": "C15H15Cl5Cu5N3S3", "space_group": "Cm", "property": "surface energy and band edges", "of": {"face": "(0 0 1)", "terminations": ["Cu2Cl2 (out of Cu4Cl2), with 2 H at 0.91 Å beneath it as cut", "2 Cu (out of Cu4Cl2), with 2 Cl at 0.20 Å beneath it as cut"]}, "method": {"name": "r²SCAN+rVV10 on a slab", "program": "dft"}, "notes": ["The cut isn't flat, but goes round some atoms.", "The cut breaks 1.8 Cu–Cl (2.34 Å) and 1.8 Cu–S (2.20 Å) bonds per nm², besides 1.8 H···Cl (2.36 Å) hydrogen bonds, for the two new faces together.", "The slab's two sides differ, so its energy and stress are their means, and any pair of numbers is in the order of the terminations.", "The slab is bare and stoichiometric. A learned potential (PET-OMat) chose its cut.", "The remaining notes are on the crystal's structure and ground state.", "r²SCAN binds monovalent Cu in halides too weakly against divalent Cu and the metal, by 0.3 to 0.5 eV for each Cu atom in our tests against measurement. So it makes the real CuCl, CuBr and CuI unstable, and halides with less Cu too stable.", "r²SCAN+rVV10 puts Cu's and Ag's filled d levels too high, so such a compound's gap is typically 0.6 to 1.1 eV too narrow, and can close."], "caution": "Some of these results are doubtful; see the notes after them.", "structure": {"cell": {"a": 10.654, "b": 20.522, "c": 5.275, "beta": 107}, "sites": [["N", "2a", 0, 0, 0], ["N", "4b", 0.0169, 0.2301, 0.3301], ["H", "2a", 0.0693, 0, 0.9009], ["H", "4b", 0.0181, 0.1909, 0.4514], ["H", "4b", 0.1515, 0.1851, 0.1748], ["H", "4b", 0.1674, 0.281, 0.8933], ["H", "4b", 0.3294, 0.3949, 0.2508], ["H", "4b", 0.3806, 0.123, 0.1966], ["H", "4b", 0.3814, 0.2226, 0.4742], ["H", "4b", 0.4954, 0.3997, -0.0033], ["Cu", "2a", 0.5032, 0, 0.061], ["Cu", "4b", 0.1904, 0.4086, 0.6488], ["Cu", "4b", 0.3326, 0.0626, 0.6409], ["C", "2a", 0.8156, 0, 0.2699], ["C", "4b", 0.0257, 0.3373, 0.0257], ["C", "4b", 0.0952, 0.2291, 0.1712], ["C", "4b", 0.1017, 0.282, 0.0162], ["C", "4b", 0.3625, 0.4413, 0.1962], ["C", "4b", 0.4409, 0.2182, 0.3404], ["C", "4b", 0.4424, 0.1643, 0.1883], ["C", "4b", 0.4554, 0.4427, 0.0619], ["S", "2a", 0.694, 0, 0.4351], ["S", "4b", 0.0338, 0.4074, 0.8429], ["Cl", "2a", 0.33, 0, 0.2697], ["Cl", "4b", 0.1519, 0.1054, 0.6812], ["Cl", "4b", 0.3167, 0.3226, 0.6618]], "relaxed_in": "r²SCAN+rVV10", "starting_structure": "a measured one from the Crystallography Open Database", "slab": {"atoms": 184, "thickness_A": 20.2, "surface_cell": {"a": 10.65, "b": 11.56, "gamma": 117.4}}}, "values": {"mean_surface_energy_J_per_m2": null, "ionisation_energy_eV": null, "electron_affinity_eV": null}, "ground_state": {"method": "r²SCAN+rVV10", "program": "dft", "energy_above_hull_meV_per_atom": 190, "magnetic_order": "none"}, "notes_on_the_results": {"notes": ["As cut, the slab has an electric field inside, from a polar cut or from charge that passes between its sides, and it wasn't relaxed. Another termination of this face needn't have one. Such a field tilts a slab's levels, and makes its energy depend on its thickness. So its figures are unreliable, and none is given as a value.", "The remaining notes are on the crystal's structure and ground state.", "Its volume ends 6% smaller than in the measured structure from which it began. The calculation leaves out thermal and zero-point expansion."], "on_the_method": {"known_error": "None applies, since it gives no value."}}, "run_times": {"this_property": ["The learned potential PET-OMat, first guess at the structure, which DFT may not use (46 atoms): 23 s on 4 vCPUs (AMD EPYC).", "The learned potential PET-OMat, screening and relaxations of candidate slabs, 8 runs: from 7 s (at most 128 atoms) to 12 min (at most 200 atoms, 11 faces) on 16 vCPUs, summing to 42 min.", "r²SCAN+rVV10 single point, 23 runs: from 9 s (46 atoms, 24 k-points) to 17 min (276 atoms, 25 k-points, cell with vacuum) on 16 vCPUs, summing to 77 min.", "r²SCAN+rVV10 relaxation in a fixed cell, 2 runs (8 k-points, cell with vacuum): 76 s (138 atoms, 11 steps) and 1.8 min (92 atoms, 15 steps) on 16 vCPUs (AMD EPYC).", "r²SCAN+rVV10 single point with band energies, 3 runs: from 8 s (46 atoms, 12 k-points, bands at 1 k-point) to 3.8 min (138 atoms, 8 k-points, bands at 22 k-points, cell with vacuum) on 16 vCPUs, summing to 4.2 min.", "HSE06 single point with band energies (46 atoms, 20 k-points, bands at 2 k-points): 61 s on 32 vCPUs (Intel Xeon).", "HSE06 single point (92 atoms, 6 k-points, cell with vacuum): 4.4 min on 16 vCPUs (Intel Xeon).", "Together these used 35 vCPU-hours.", "These runs were for 8 cuts of its faces together."]}}